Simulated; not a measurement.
{"formula": "BaMg6In6", "space_group": "Immm", "property": "orbital make-up of the electronic states", "method": {"name": "r²SCAN, with Löwdin's projections of the states", "program": "our DFT code", "known_error": "In our tests on 61 crystals, our DFT code and VASP agreed within 0.05 eV on a centre and 1 point on a share nine times in ten, but another choice of orbitals often changes a share by 10 to 60% of itself, and typically moves a centre by 0.1 eV, or by 0.3 for an early metal's d and 0.7 for a metal's p."}, "notes": ["Our DFT code projects the states on free atoms' orbitals, made orthogonal by Löwdin's method, and our own script averages over energy, so counts and shares are approximate.", "A shell's centre is the mean energy of the middle 80% of its filled states, over all its element's atoms, and its marks are the means around their 10% and 90% points. Its count includes its share of the bonds, so a formally empty shell has one too.", "Energies are from the Fermi level, and states are counted down to −17 eV. A shell may have gaps between its marks, so its centre is a mean and needn't be a level. Weight in a distant band can pull a mark far out, and the centre too.", "Densities of states are of both spins, and are converged to about 5%, except beside narrow peaks and in dips. Those at the Fermi level are averaged over about 0.1 eV, so beside a steep edge they take in its tail.", "The rest of the states lies in shells that aren't named, such as most elements' outer s, or in no orbital, as between the atoms. Most metals' empty p shells aren't projected on, so their neighbours' counts and shares take in part of that weight.", "The empty d shell of Ba is projected on for the shares, and not for the counts.", "The d shell of Ba is wide enough to take in part of the neighbours' states, so its weight at the Fermi level can be too high.", "These states are calculated without spin–orbit coupling, which would split Ba 5p and In 5p."], "structure": {"cell": {"a": 6.244, "b": 9.969, "c": 10.476}, "sites": [["Ba", "2a", 0, 0, 0], ["Mg", "4h", 0, 0.2635, 0.5], ["Mg", "8k", 0.25, 0.25, 0.25], ["In", "4g", 0, 0.3525, 0], ["In", "4i", 0, 0, 0.3493], ["In", "4j", 0.5, 0, 0.1909]], "relaxed_in": "r²SCAN", "starting_structure": "a calculated one from the Alexandria database"}, "values": {"filled_shells": {"Ba 5p": {"electrons_per_atom": 6.0, "centre_eV": -13.8, "lower_mark_eV": -13.8, "upper_mark_eV": -13.5}, "In 5s": {"electrons_per_atom": 1.5, "centre_eV": -5.21, "lower_mark_eV": -7.8, "upper_mark_eV": -1.6}, "In 5p": {"electrons_per_atom": 2.7, "centre_eV": -2.47, "lower_mark_eV": -6.2, "upper_mark_eV": -0.5}}, "states_at_the_fermi_level_per_eV_per_atom": 0.31, "mean_states_per_eV_per_atom_in_ranges_from_the_fermi_level": {"−1.5 to 0 eV": 0.41, "−0.3 to 0 eV": 0.36, "0 to 0.3 eV": 0.33, "0 to 1.5 eV": 0.39}, "shares_at_the_fermi_level_percent": {"In 5p": 57, "In 5s": 13, "Ba 5d": 10, "the rest": 20}, "states_at_the_fermi_level_per_eV_per_atom_of_its_element": {"Ba 5d": 0.41, "In 5s": 0.09, "In 5p": 0.38}}, "ground_state": {"method": "r²SCAN", "program": "our DFT code", "energy_above_hull_meV_per_atom": 30, "magnetic_order": "none"}, "notes_on_the_results": {"notes": ["Within 1.5 eV of the Fermi level the density of states, per eV and atom and averaged over about 0.1 eV, is highest (0.52) at the upper end of that range. Within 1.5 eV of the Fermi level it is lowest (0.31) at the Fermi level."]}, "run_times": {"this_property": ["Our DFT code, r²SCAN single point with density of states, 2 runs (13 atoms, 7×7×7 k-mesh, 12×12×12 k-mesh for the density of states): 54 to 61 s each on 16 vCPUs (AMD EPYC).", "Of these, the runs added for the analysis of the shells (methods run: r²SCAN) used 14 vCPU-minutes.", "Of these, the runs added for the analysis of the Fermi level (methods run: r²SCAN) used 16 vCPU-minutes.", "A calculation may also rest on runs that weren't added for it."]}}